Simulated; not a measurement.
{"formula": "Sr2EuUO6", "space_group": "P2_1/c", "property": "band gap", "method": {"name": "HSE06, without phonons or spin–orbit coupling", "program": "dft", "known_error": "We have no test on such magnets, and in our tests on four magnetic dioxides of actinides HSE06 missed the measured gap by 0.3 eV on average."}, "notes": ["Whether the gap is direct is judged in the zone of the magnetic cell, which is twice as large as the crystal's primitive cell and folds its bands.", "HSE06 with spin–orbit coupling isn't set up here for magnets.", "Spin–orbit coupling, which is left out, splits a partly filled f shell, and may change this gap markedly.", "The remaining notes are on the crystal's structure and ground state.", "r²SCAN can make the volume of a compound of divalent Eu 5% too small. It also binds trivalent Eu too weakly, by about 0.6 eV for each Eu atom beyond its usual error, in our test against measurement.", "A partly filled 5f shell has several states in r²SCAN, and a calculation can end in one that is up to 0.1 eV per atom above the lowest, with another gap and another ranking of the magnetic orders.", "The ground state's moments on uranium are the spins alone, without the orbital moments that spin–orbit coupling brings. The real moments on uranium, and their order, may be quite different, or they may vanish.", "r²SCAN can give a metal moments that are too large, or that the real one lacks, and can choose the wrong order."], "caution": "The crystal's structure or ground state is in some doubt; see the notes after the results.", "values": {"band_gap_eV": 1.55, "gap_type": "direct", "least_direct_gap_eV": 1.55, "band_gap_with_spin_orbit_eV": null}, "structure": {"cell": {"a": 5.993, "b": 6.157, "c": 10.448, "beta": 125}, "sites": [["Sr", "4e", 0.2344, 0.0478, 0.7477], ["Eu", "2a", 0, 0, 0], ["U", "2d", 0.5, 0, 0.5], ["O", "4e", 0.1621, 0.1884, 0.4476], ["O", "4e", 0.2487, 0.7166, 0.4354], ["O", "4e", 0.3733, 0.0484, 0.2645]], "relaxed_in": "r²SCAN", "starting_structure": "a guess, made by putting other elements into another crystal's structure, and relaxing or resizing it with learned potentials"}, "ground_state": {"method": "r²SCAN", "program": "dft", "energy_above_hull_meV_per_atom": 0, "band_gap_eV": 0.0, "band_gap_with_spin_orbit_eV": 0.0, "magnetic_order": "antiferromagnetic", "kind_of_order_is_decided_in_this_method": false}, "notes_on_the_results": {"notes": ["The structure was relaxed as a metal's, since r²SCAN leaves it no gap.", "The remaining notes are on the crystal's structure and ground state.", "Its Eu has a moment of about 6 μB, which marks it as trivalent, or nearly so. The real trivalent ion has no moment in its ground state, since its orbital moment, which is left out here, cancels its spin. r²SCAN also puts its one empty majority-spin 4f level at or just above the Fermi level, which closes any real gap or makes it far too narrow.", "The magnetic order is undecided, since the lowest states are too close to rank with confidence.", "r²SCAN puts europium's filled 4f states too high, which often closes a gap. In that functional the crystal's electrons nearly fill whole bands, so the real one may well be a semiconductor. r²SCAN puts the filled 5f levels of uranium too high and the empty ones too low, which can close a gap. Such salts are usually insulators, so the real crystal may well have a gap."]}, "run_times": {"this_property": ["HSE06 single point with band energies (40 atoms, 30 k-points, bands at 10 k-points, spin-polarised): 3.3 h on 32 vCPUs (Intel Xeon).", "PBEsol+U single point, 2 runs (40 atoms, 9 k-points, spin-polarised): 5.3 to 6.9 min each on 4 vCPUs (Intel Xeon).", "PBEsol+U search for the lowest filling of the orbitals (40 atoms, 9 k-points, spin-polarised, light settings): 14 min on 16 vCPUs (Intel Xeon).", "HSE06 single point with band energies, unfinished (40 atoms, 30 k-points, bands at 10 k-points, spin-polarised): 10 h on 32 vCPUs (Intel Xeon).", "Together these used 431 vCPU-hours."]}}